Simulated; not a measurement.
{"material": "amorphous Nd₁O₁.₀₉N₀.₂₇ on GaN", "family": "amorphous insulators on GaN and silicon carbide", "design": {"channel": "GaN", "host": "Nd", "guest": null, "share": 0.4, "nitrogen": 0.2}, "what": "one periodic stack of amorphous Nd₁O₁.₀₉N₀.₂₇ and GaN(0001), with two interfaces", "formula": "Ga120Nd41H18N133O51", "method": "Quenched from the melt with the learned potential PET-MAD, and partly relaxed in r²SCAN (our DFT code) with the channel's inner planes held. The barriers use this stack's line-up, HSE06 edges for the channel, and dielectric-dependent PBE0 edges for the vibrating glass. The channel is two mirrored halves, whose backs are capped with hydrogen and face each other across a gap.", "check_against_measurements": {"summary": "Barriers for holes were compared with 18 photoemission values from three groups, mostly of simple oxides on GaN. A change of insulator within one group's values was 0.63 eV off, against 1.03 eV for predicting no change, but among the metal oxides alone it was hardly better than predicting no change. Barriers for electrons failed the same check (1.6 eV off, no better than no change), and oxynitrides, the interface's own dipole and the other properties are unchecked.", "properties": {"barrier for holes": {"bar": "missed, with an error in a change of 0.63 eV, where 0.5 was allowed and predicting no change gives 1.03", "least_change_taken_as_resolved": "0.65 eV"}}, "failed": {"barrier for electrons": "an error in a change of 1.63 eV, against a bar of 0.50 and 1.60 for predicting no change"}}, "known_limit": "Against 12 measured cases on GaN and SiC, ten of this method's conduction edges were within about 0.8 eV, as often high as low. MgO's was about 3 eV too low, and that of an oxide of Al and Ti 1.5 eV too high. So a change in the barrier for electrons between insulators was no better than predicting none. Where our DFT code holds a lanthanide's 4f shell in the core, it uses pslibrary's PAW files with an added f projector. That projector was set by agreement with VASP, so a repeat in VASP isn't wholly independent.", "caveats": ["The learned potential treated Nd as La. DFT has Nd with its 4f shell in the core, so the edges leave out any 4f levels.", "By our own rule, a cell is partly crystallised if its cations' strongest Bragg peak is over half a perfect crystal's. Glassy ones have 0.15 to 0.4 of it, and some lie between.", "The hybrid's gaps of these glasses can miss those of real films by about 2 eV either way. Silica's is 9.9 eV against a measured 8.9 (Afanas'ev and Stesmans, 2000), and MgO's barriers on GaN are 2.3 eV for holes and 0.1 for electrons, against a measured 1.2 and 2.8 (Supardan and colleagues, 2019)."], "caution": "Some of these results are doubtful; see the notes after them.", "quench_ps": 13.8, "partly_crystallised": false, "strongest_bragg_peak_of_the_cations": 0.278, "barriers_ev": {"electrons": 1.82, "holes": -1.612}, "r2scan_gap_at_one_k_point_ev": 0.481, "largest_force_left_ev_angstrom": 0.301, "structure_from_learned_potential": {"lattice_angstrom": [[9.567, 5.524, 0.0], [-9.567, 5.524, 0.0], [0.0, 0.0, 49.407]], "sites_fractional": [["Ga", 0.9846, 0.4864, 0.5686], ["Ga", 0.1631, 0.8249, 0.5723], ["Ga", 0.0107, 0.0091, 0.571], ["Ga", 0.1644, 0.3361, 0.5704], ["Ga", 0.3302, 0.663, 0.5708], ["Ga", 0.3403, 0.16, 0.5688], ["Ga", 0.4939, 0.4946, 0.5702], ["Ga", 0.6644, 0.8311, 0.5595], ["Ga", 0.5093, 0.0002, 0.57], ["Ga", 0.6672, 0.3362, 0.559], ["Ga", 0.8324, 0.6703, 0.5685], ["Ga", 0.8323, 0.1673, 0.5567], ["N", 0.1587, 0.6569, 0.5573], ["N", 0.3349, 0.9898, 0.5568], ["N", 0.1763, 0.1729, 0.5563], ["N", 0.3317, 0.4994, 0.5561], ["N", 0.4967, 0.8306, 0.5549], ["N", 0.4985, 0.3326, 0.5545], ["N", 0.6619, 0.6622, 0.555], ["N", 0.8346, 0.9991, 0.5547], ["N", 0.6646, 0.1675, 0.5529], ["N", 0.8319, 0.5051, 0.5536], ["N", 0.0021, 0.8369, 0.5566], ["N", 0.0011, 0.3319, 0.5533], ["Ga", 0.1664, 0.6667, 0.5168], ["Ga", 0.3322, 0.9977, 0.5165], ["Ga", 0.1684, 0.1682, 0.5164], ["Ga", 0.333, 0.5003, 0.5163], ["Ga", 0.4962, 0.8323, 0.5147], ["Ga", 0.4964, 0.3331, 0.5144], ["Ga", 0.6658, 0.6629, 0.5146], ["Ga", 0.8359, 0.9985, 0.5133], ["Ga", 0.6632, 0.1649, 0.5126], ["Ga", 0.836, 0.5031, 0.5139], ["Ga", 0.0019, 0.8345, 0.5165], ["Ga", 0.0049, 0.3374, 0.5138], ["N", 0.0, 0.5, 0.5024], ["N", 0.1667, 0.8333, 0.5024], ["N", 0.0, 0.0, 0.5024], ["N", 0.1667, 0.3333, 0.5024], ["N", 0.3333, 0.6667, 0.5024], ["N", 0.3333, 0.1667, 0.5024], ["N", 0.5, 0.5, 0.5024], ["N", 0.6667, 0.8333, 0.5024], ["N", 0.5, 0.0, 0.5024], ["N", 0.6667, 0.3333, 0.5024], ["N", 0.8333, 0.6667, 0.5024], ["N", 0.8333, 0.1667, 0.5024], ["Ga", 0.0, 0.5, 0.4628], ["Ga", 0.1667, 0.8333, 0.4628], ["Ga", 0.0, 0.0, 0.4628], ["Ga", 0.1667, 0.3333, 0.4628], ["Ga", 0.3333, 0.6667, 0.4628], ["Ga", 0.3333, 0.1667, 0.4628], ["Ga", 0.5, 0.5, 0.4628], ["Ga", 0.6667, 0.8333, 0.4628], ["Ga", 0.5, 0.0, 0.4628], ["Ga", 0.6667, 0.3333, 0.4628], ["Ga", 0.8333, 0.6667, 0.4628], ["Ga", 0.8333, 0.1667, 0.4628], ["N", 0.1667, 0.6667, 0.4498], ["N", 0.3333, 1.0, 0.4498], ["N", 0.1667, 0.1667, 0.4498], ["N", 0.3333, 0.5, 0.4498], ["N", 0.5, 0.8333, 0.4498], ["N", 0.5, 0.3333, 0.4498], ["N", 0.6667, 0.6667, 0.4498], ["N", 0.8333, 1.0, 0.4498], ["N", 0.6667, 0.1667, 0.4498], ["N", 0.8333, 0.5, 0.4498], ["N", 0.0, 0.8333, 0.4498], ["N", 1.0, 0.3333, 0.4498], ["Ga", 0.1667, 0.6667, 0.4102], ["Ga", 0.3333, 1.0, 0.4102], ["Ga", 0.1667, 0.1667, 0.4102], ["Ga", 0.3333, 0.5, 0.4102], ["Ga", 0.5, 0.8333, 0.4102], ["Ga", 0.5, 0.3333, 0.4102], ["Ga", 0.6667, 0.6667, 0.4102], ["Ga", 0.8333, 1.0, 0.4102], ["Ga", 0.6667, 0.1667, 0.4102], ["Ga", 0.8333, 0.5, 0.4102], ["Ga", 0.0, 0.8333, 0.4102], ["Ga", 1.0, 0.3333, 0.4102], ["N", 0.0, 0.5, 0.3972], ["N", 0.1667, 0.8333, 0.3972], ["N", 0.0, 0.0, 0.3972], ["N", 0.1667, 0.3333, 0.3972], ["N", 0.3333, 0.6667, 0.3972], ["N", 0.3333, 0.1667, 0.3972], ["N", 0.5, 0.5, 0.3972], ["N", 0.6667, 0.8333, 0.3972], ["N", 0.5, 0.0, 0.3972], ["N", 0.6667, 0.3333, 0.3972], ["N", 0.8333, 0.6667, 0.3972], ["N", 0.8333, 0.1667, 0.3972], ["Ga", 0.0, 0.5, 0.3576], ["Ga", 0.1667, 0.8333, 0.3576], ["Ga", 0.0, 0.0, 0.3576], ["Ga", 0.1667, 0.3333, 0.3576], ["Ga", 0.3333, 0.6667, 0.3576], ["Ga", 0.3333, 0.1667, 0.3576], ["Ga", 0.5, 0.5, 0.3576], ["Ga", 0.6667, 0.8333, 0.3576], ["Ga", 0.5, 0.0, 0.3576], ["Ga", 0.6667, 0.3333, 0.3576], ["Ga", 0.8333, 0.6667, 0.3576], ["Ga", 0.8333, 0.1667, 0.3576], ["N", 0.1667, 0.6667, 0.3447], ["N", 0.3333, 1.0, 0.3447], ["N", 0.1667, 0.1667, 0.3447], ["N", 0.3333, 0.5, 0.3447], ["N", 0.5, 0.8333, 0.3447], ["N", 0.5, 0.3333, 0.3447], ["N", 0.6667, 0.6667, 0.3447], ["N", 0.8333, 1.0, 0.3447], ["N", 0.6667, 0.1667, 0.3447], ["N", 0.8333, 0.5, 0.3447], ["N", 0.0, 0.8333, 0.3447], ["N", 1.0, 0.3333, 0.3447], ["H", 0.3333, 1.0, 0.324], ["H", 0.1667, 0.1667, 0.324], ["H", 0.3333, 0.5, 0.324], ["H", 0.5, 0.8333, 0.324], ["H", 0.6667, 0.6667, 0.324], ["H", 0.6667, 0.1667, 0.324], ["H", 0.8333, 0.5, 0.324], ["H", 0.0, 0.8333, 0.324], ["H", 1.0, 0.3333, 0.324], ["Ga", 0.9992, 0.4957, 0.9985], ["Ga", 0.1681, 0.8359, 0.0084], ["Ga", 0.0235, 0.0129, 0.0004], ["Ga", 0.1626, 0.3349, 0.011], ["Ga", 0.3371, 0.6789, 0.999], ["Ga", 0.31, 0.1592, 0.9998], ["Ga", 0.4935, 0.4936, 0.9998], ["Ga", 0.68, 0.831, 0.9983], ["Ga", 0.5001, 0.0096, 0.9997], ["Ga", 0.6666, 0.3395, 0.997], ["Ga", 0.85, 0.6712, 0.9993], ["Ga", 0.8258, 0.1576, 0.997], ["N", 0.1661, 0.6665, 0.0131], ["N", 0.3329, 0.0044, 0.0141], ["N", 0.1677, 0.1749, 0.0186], ["N", 0.3319, 0.5073, 0.0128], ["N", 0.5103, 0.8406, 0.0109], ["N", 0.4904, 0.3241, 0.0112], ["N", 0.6704, 0.6598, 0.0113], ["N", 0.8438, 0.0004, 0.0112], ["N", 0.669, 0.1728, 0.0117], ["N", 0.8368, 0.5001, 0.0125], ["N", 0.0032, 0.8392, 0.0147], ["N", 0.9908, 0.327, 0.0129], ["Ga", 0.1663, 0.6643, 0.0534], ["Ga", 0.3357, 0.0027, 0.0539], ["Ga", 0.167, 0.1652, 0.0563], ["Ga", 0.3365, 0.5036, 0.0537], ["Ga", 0.5025, 0.8351, 0.0517], ["Ga", 0.4993, 0.3316, 0.0517], ["Ga", 0.6678, 0.6662, 0.0519], ["Ga", 0.8349, 0.0007, 0.0517], ["Ga", 0.6676, 0.1685, 0.0517], ["Ga", 0.833, 0.4996, 0.052], ["Ga", 0.9979, 0.8336, 0.0541], ["Ga", 0.9949, 0.332, 0.0535], ["N", 0.0, 0.5, 0.0655], ["N", 0.1667, 0.8333, 0.0655], ["N", 0.0, 0.0, 0.0655], ["N", 0.1667, 0.3333, 0.0655], ["N", 0.3333, 0.6667, 0.0655], ["N", 0.3333, 0.1667, 0.0655], ["N", 0.5, 0.5, 0.0655], ["N", 0.6667, 0.8333, 0.0655], ["N", 0.5, 0.0, 0.0655], ["N", 0.6667, 0.3333, 0.0655], ["N", 0.8333, 0.6667, 0.0655], ["N", 0.8333, 0.1667, 0.0655], ["Ga", 0.0, 0.5, 0.1051], ["Ga", 0.1667, 0.8333, 0.1051], ["Ga", 0.0, 0.0, 0.1051], ["Ga", 0.1667, 0.3333, 0.1051], ["Ga", 0.3333, 0.6667, 0.1051], ["Ga", 0.3333, 0.1667, 0.1051], ["Ga", 0.5, 0.5, 0.1051], ["Ga", 0.6667, 0.8333, 0.1051], ["Ga", 0.5, 0.0, 0.1051], ["Ga", 0.6667, 0.3333, 0.1051], ["Ga", 0.8333, 0.6667, 0.1051], ["Ga", 0.8333, 0.1667, 0.1051], ["N", 0.1667, 0.6667, 0.1181], ["N", 0.3333, 1.0, 0.1181], ["N", 0.1667, 0.1667, 0.1181], ["N", 0.3333, 0.5, 0.1181], ["N", 0.5, 0.8333, 0.1181], ["N", 0.5, 0.3333, 0.1181], ["N", 0.6667, 0.6667, 0.1181], ["N", 0.8333, 1.0, 0.1181], ["N", 0.6667, 0.1667, 0.1181], ["N", 0.8333, 0.5, 0.1181], ["N", 0.0, 0.8333, 0.1181], ["N", 1.0, 0.3333, 0.1181], ["Ga", 0.1667, 0.6667, 0.1577], ["Ga", 0.3333, 1.0, 0.1577], ["Ga", 0.1667, 0.1667, 0.1577], ["Ga", 0.3333, 0.5, 0.1577], ["Ga", 0.5, 0.8333, 0.1577], ["Ga", 0.5, 0.3333, 0.1577], ["Ga", 0.6667, 0.6667, 0.1577], ["Ga", 0.8333, 1.0, 0.1577], ["Ga", 0.6667, 0.1667, 0.1577], ["Ga", 0.8333, 0.5, 0.1577], ["Ga", 0.0, 0.8333, 0.1577], ["Ga", 1.0, 0.3333, 0.1577], ["N", 0.0, 0.5, 0.1707], ["N", 0.1667, 0.8333, 0.1707], ["N", 0.0, 0.0, 0.1707], ["N", 0.1667, 0.3333, 0.1707], ["N", 0.3333, 0.6667, 0.1707], ["N", 0.3333, 0.1667, 0.1707], ["N", 0.5, 0.5, 0.1707], ["N", 0.6667, 0.8333, 0.1707], ["N", 0.5, 0.0, 0.1707], ["N", 0.6667, 0.3333, 0.1707], ["N", 0.8333, 0.6667, 0.1707], ["N", 0.8333, 0.1667, 0.1707], ["Ga", 0.0, 0.5, 0.2103], ["Ga", 0.1667, 0.8333, 0.2103], ["Ga", 0.0, 0.0, 0.2103], ["Ga", 0.1667, 0.3333, 0.2103], ["Ga", 0.3333, 0.6667, 0.2103], ["Ga", 0.3333, 0.1667, 0.2103], ["Ga", 0.5, 0.5, 0.2103], ["Ga", 0.6667, 0.8333, 0.2103], ["Ga", 0.5, 0.0, 0.2103], ["Ga", 0.6667, 0.3333, 0.2103], ["Ga", 0.8333, 0.6667, 0.2103], ["Ga", 0.8333, 0.1667, 0.2103], ["N", 0.1667, 0.6667, 0.2232], ["N", 0.3333, 1.0, 0.2232], ["N", 0.1667, 0.1667, 0.2232], ["N", 0.3333, 0.5, 0.2232], ["N", 0.5, 0.8333, 0.2232], ["N", 0.5, 0.3333, 0.2232], ["N", 0.6667, 0.6667, 0.2232], ["N", 0.8333, 1.0, 0.2232], ["N", 0.6667, 0.1667, 0.2232], ["N", 0.8333, 0.5, 0.2232], ["N", 0.0, 0.8333, 0.2232], ["N", 1.0, 0.3333, 0.2232], ["H", 0.3333, 1.0, 0.2439], ["H", 0.1667, 0.1667, 0.2439], ["H", 0.3333, 0.5, 0.2439], ["H", 0.5, 0.8333, 0.2439], ["H", 0.6667, 0.6667, 0.2439], ["H", 0.6667, 0.1667, 0.2439], ["H", 0.8333, 0.5, 0.2439], ["H", 0.0, 0.8333, 0.2439], ["H", 1.0, 0.3333, 0.2439], ["O", 0.0726, 0.1948, 0.8503], ["Nd", 0.778, 0.3083, 0.8342], ["Nd", 0.5244, 0.371, 0.8805], ["O", 0.9589, 0.7444, 0.7314], ["N", 0.7014, 0.3016, 0.7869], ["O", 0.0427, 0.2646, 0.9253], ["Nd", 0.8645, 0.3918, 0.6908], ["O", 0.2219, 0.57, 0.8533], ["Nd", 0.3626, 0.1217, 0.9369], ["O", 0.3438, 0.6768, 0.6078], ["O", 0.644, 0.594, 0.6579], ["N", 0.5752, 0.894, 0.8958], ["N", 0.6724, 0.4102, 0.7135], ["Nd", 0.5479, 0.7036, 0.6322], ["O", 0.7061, 0.6344, 0.7724], ["O", 0.9128, 0.2228, 0.6639], ["O", 0.1492, 0.804, 0.6099], ["Nd", 0.9682, 0.8548, 0.6317], ["N", 0.295, 0.4799, 0.7255], ["O", 0.2356, 0.9206, 0.9131], ["O", 0.3265, 0.6885, 0.9617], ["O", 0.9423, 0.014, 0.707], ["O", 0.3093, 0.2222, 0.8997], ["Nd", 0.1762, 0.851, 0.7575], ["Nd", 0.2373, 0.4457, 0.9482], ["N", 0.0168, 0.048, 0.6077], ["O", 0.6669, 0.7808, 0.8429], ["N", 0.3635, 0.891, 0.7911], ["O", 0.4627, 0.4822, 0.9628], ["O", 0.1831, 0.0214, 0.6548], ["Nd", 0.6932, 0.4559, 0.6316], ["O", 0.7023, 0.817, 0.9608], ["Nd", 0.9873, 0.0411, 0.804], ["Nd", 0.6827, 0.5952, 0.9434], ["Nd", 0.5927, 0.4819, 0.8082], ["O", 0.9746, 0.526, 0.909], ["O", 0.7725, 0.9169, 0.6414], ["Nd", 0.132, 0.9675, 0.6995], ["O", 0.4902, 0.4791, 0.6071], ["Nd", 0.7907, 0.0202, 0.8671], ["Nd", 0.2461, 0.2465, 0.7558], ["O", 0.5477, 0.2455, 0.8466], ["O", 0.8979, 0.5345, 0.6538], ["O", 0.3425, 0.4007, 0.6661], ["Nd", 0.5612, 0.8481, 0.8032], ["Nd", 0.8172, 0.1996, 0.7605], ["Nd", 0.872, 0.1424, 0.6209], ["Nd", 0.1541, 0.0356, 0.872], ["O", 0.1477, 0.5334, 0.6765], ["Nd", 0.2442, 0.3922, 0.8227], ["O", 0.5682, 0.2167, 0.9096], ["O", 0.6232, 0.766, 0.7114], ["O", 0.3854, 0.1615, 0.6051], ["Nd", 0.4965, 0.0378, 0.874], ["O", 0.0603, 0.6379, 0.7829], ["N", 0.1592, 0.0796, 0.9692], ["N", 0.085, 0.0034, 0.7666], ["O", 0.9121, 0.4199, 0.6026], ["Nd", 0.0738, 0.3875, 0.8836], ["O", 0.2944, 0.9562, 0.847], ["O", 0.8076, 0.6615, 0.6051], ["O", 0.7758, 0.9741, 0.7782], ["O", 0.9083, 0.6987, 0.9629], ["O", 0.7641, 0.517, 0.8427], ["Nd", 0.8207, 0.52, 0.7539], ["O", 0.798, 0.1202, 0.9599], ["Nd", 0.1539, 0.3322, 0.6917], ["O", 0.4721, 0.019, 0.9634], ["O", 0.9357, 0.9411, 0.8971], ["Nd", 0.8039, 0.3032, 0.9288], ["Nd", 0.7383, 0.9817, 0.686], ["O", 0.5829, 0.0223, 0.6043], ["Nd", 0.5379, 0.5191, 0.7002], ["N", 0.6307, 0.0395, 0.8336], ["Nd", 0.8207, 0.7209, 0.8629], ["Nd", 0.8233, 0.8421, 0.7436], ["Nd", 0.9554, 0.0408, 0.939], ["Nd", 0.4096, 0.9961, 0.6348], ["O", 0.6799, 0.3804, 0.9606], ["N", 0.3028, 0.8965, 0.7142], ["O", 0.1351, 0.349, 0.6073], ["Nd", 0.171, 0.5163, 0.7624], ["O", 0.7139, 0.1401, 0.7162], ["O", 0.3032, 0.1888, 0.713], ["O", 0.4778, 0.8283, 0.6623], ["O", 0.9555, 0.4125, 0.7358], ["Nd", 0.1074, 0.562, 0.63], ["Nd", 0.2032, 0.7336, 0.8224], ["Nd", 0.3502, 0.7184, 0.6999], ["O", 0.557, 0.184, 0.6609], ["O", 0.0297, 0.4832, 0.9626], ["Nd", 0.265, 0.251, 0.6281], ["O", 0.9957, 0.8923, 0.8382], ["N", 0.0706, 0.2893, 0.7829], ["Nd", 0.4593, 0.6644, 0.8746], ["N", 0.8281, 0.2422, 0.8789], ["O", 0.4548, 0.4774, 0.8482], ["O", 0.6398, 0.6037, 0.8983], ["Nd", 0.0977, 0.6961, 0.9366], ["Nd", 0.5431, 0.8794, 0.942], ["Nd", 0.4498, 0.1175, 0.8062], ["O", 0.2966, 0.5433, 0.9092], ["O", 0.3322, 0.6137, 0.8009], ["N", 0.3712, 0.294, 0.7965], ["Nd", 0.509, 0.16, 0.707]]}, "structure_after_r2scan": {"lattice_angstrom": [[9.567, 5.524, 0.0], [-9.567, 5.524, 0.0], [0.0, 0.0, 49.407]], "sites_fractional": [["Ga", 0.9914, 0.4842, 0.569], ["Ga", 0.1645, 0.8256, 0.5726], ["Ga", 0.009, 0.0048, 0.5708], ["Ga", 0.1688, 0.3292, 0.571], ["Ga", 0.3294, 0.6586, 0.5715], ["Ga", 0.3367, 0.1565, 0.5682], ["Ga", 0.4965, 0.4912, 0.5717], ["Ga", 0.6644, 0.8283, 0.5606], ["Ga", 0.501, 0.9916, 0.5709], ["Ga", 0.6665, 0.3336, 0.562], ["Ga", 0.8337, 0.6695, 0.5711], ["Ga", 0.8328, 0.1634, 0.5587], ["N", 0.1603, 0.6562, 0.5571], ["N", 0.3338, 0.9873, 0.5558], ["N", 0.1748, 0.1679, 0.5552], ["N", 0.3339, 0.4961, 0.5565], ["N", 0.4961, 0.8263, 0.5548], ["N", 0.4993, 0.3296, 0.5544], ["N", 0.6634, 0.6597, 0.5556], ["N", 0.8326, 0.9954, 0.5537], ["N", 0.6642, 0.164, 0.5546], ["N", 0.8333, 0.5015, 0.5554], ["N", 0.0018, 0.833, 0.5567], ["N", 0.0032, 0.3267, 0.5536], ["Ga", 0.1667, 0.6668, 0.5172], ["Ga", 0.3319, 0.9971, 0.5166], ["Ga", 0.168, 0.1677, 0.5163], ["Ga", 0.3334, 0.4998, 0.5171], ["Ga", 0.4966, 0.8318, 0.5153], ["Ga", 0.4973, 0.333, 0.5152], ["Ga", 0.6659, 0.6624, 0.5156], ["Ga", 0.8353, 0.9982, 0.5138], ["Ga", 0.6633, 0.165, 0.5141], ["Ga", 0.8355, 0.5027, 0.5154], ["Ga", 0.0016, 0.8337, 0.5171], ["Ga", 0.0045, 0.3361, 0.5145], ["N", 0.0, 0.5, 0.5024], ["N", 0.1667, 0.8333, 0.5024], ["N", 0.0, 0.0, 0.5024], ["N", 0.1667, 0.3333, 0.5024], ["N", 0.3333, 0.6667, 0.5024], ["N", 0.3333, 0.1667, 0.5024], ["N", 0.5, 0.5, 0.5024], ["N", 0.6667, 0.8333, 0.5024], ["N", 0.5, 0.0, 0.5024], ["N", 0.6667, 0.3333, 0.5024], ["N", 0.8333, 0.6667, 0.5024], ["N", 0.8333, 0.1667, 0.5024], ["Ga", 0.0, 0.5, 0.4628], ["Ga", 0.1667, 0.8333, 0.4628], ["Ga", 0.0, 0.0, 0.4628], ["Ga", 0.1667, 0.3333, 0.4628], ["Ga", 0.3333, 0.6667, 0.4628], ["Ga", 0.3333, 0.1667, 0.4628], ["Ga", 0.5, 0.5, 0.4628], ["Ga", 0.6667, 0.8333, 0.4628], ["Ga", 0.5, 0.0, 0.4628], ["Ga", 0.6667, 0.3333, 0.4628], ["Ga", 0.8333, 0.6667, 0.4628], ["Ga", 0.8333, 0.1667, 0.4628], ["N", 0.1667, 0.6667, 0.4498], ["N", 0.3333, 1.0, 0.4498], ["N", 0.1667, 0.1667, 0.4498], ["N", 0.3333, 0.5, 0.4498], ["N", 0.5, 0.8333, 0.4498], ["N", 0.5, 0.3333, 0.4498], ["N", 0.6667, 0.6667, 0.4498], ["N", 0.8333, 1.0, 0.4498], ["N", 0.6667, 0.1667, 0.4498], ["N", 0.8333, 0.5, 0.4498], ["N", 0.0, 0.8333, 0.4498], ["N", 1.0, 0.3333, 0.4498], ["Ga", 0.1667, 0.6667, 0.4102], ["Ga", 0.3333, 1.0, 0.4102], ["Ga", 0.1667, 0.1667, 0.4102], ["Ga", 0.3333, 0.5, 0.4102], ["Ga", 0.5, 0.8333, 0.4102], ["Ga", 0.5, 0.3333, 0.4102], ["Ga", 0.6667, 0.6667, 0.4102], ["Ga", 0.8333, 1.0, 0.4102], ["Ga", 0.6667, 0.1667, 0.4102], ["Ga", 0.8333, 0.5, 0.4102], ["Ga", 0.0, 0.8333, 0.4102], ["Ga", 1.0, 0.3333, 0.4102], ["N", 0.0, 0.5, 0.3972], ["N", 0.1667, 0.8333, 0.3972], ["N", 0.0, 0.0, 0.3972], ["N", 0.1667, 0.3333, 0.3972], ["N", 0.3333, 0.6667, 0.3972], ["N", 0.3333, 0.1667, 0.3972], ["N", 0.5, 0.5, 0.3972], ["N", 0.6667, 0.8333, 0.3972], ["N", 0.5, 0.0, 0.3972], ["N", 0.6667, 0.3333, 0.3972], ["N", 0.8333, 0.6667, 0.3972], ["N", 0.8333, 0.1667, 0.3972], ["Ga", 0.0, 0.5, 0.3576], ["Ga", 0.1667, 0.8333, 0.3576], ["Ga", 0.0, 0.0, 0.3576], ["Ga", 0.1667, 0.3333, 0.3576], ["Ga", 0.3333, 0.6667, 0.3576], ["Ga", 0.3333, 0.1667, 0.3576], ["Ga", 0.5, 0.5, 0.3576], ["Ga", 0.6667, 0.8333, 0.3576], ["Ga", 0.5, 0.0, 0.3576], ["Ga", 0.6667, 0.3333, 0.3576], ["Ga", 0.8333, 0.6667, 0.3576], ["Ga", 0.8333, 0.1667, 0.3576], ["N", 0.1667, 0.6667, 0.3447], ["N", 0.3333, 1.0, 0.3447], ["N", 0.1667, 0.1667, 0.3447], ["N", 0.3333, 0.5, 0.3447], ["N", 0.5, 0.8333, 0.3447], ["N", 0.5, 0.3333, 0.3447], ["N", 0.6667, 0.6667, 0.3447], ["N", 0.8333, 1.0, 0.3447], ["N", 0.6667, 0.1667, 0.3447], ["N", 0.8333, 0.5, 0.3447], ["N", 0.0, 0.8333, 0.3447], ["N", 1.0, 0.3333, 0.3447], ["H", 0.3333, 1.0, 0.324], ["H", 0.1667, 0.1667, 0.324], ["H", 0.3333, 0.5, 0.324], ["H", 0.5, 0.8333, 0.324], ["H", 0.6667, 0.6667, 0.324], ["H", 0.6667, 0.1667, 0.324], ["H", 0.8333, 0.5, 0.324], ["H", 0.0, 0.8333, 0.324], ["H", 1.0, 0.3333, 0.324], ["Ga", 0.9992, 0.4956, 0.9987], ["Ga", 0.1674, 0.8371, 0.0069], ["Ga", 0.0213, 0.0108, 0.9987], ["Ga", 0.1631, 0.3355, 0.0096], ["Ga", 0.333, 0.6794, 0.9997], ["Ga", 0.3094, 0.1588, 0.9985], ["Ga", 0.4911, 0.4929, 0.9986], ["Ga", 0.6712, 0.8308, 0.996], ["Ga", 0.5044, 0.0097, 0.9982], ["Ga", 0.6669, 0.3407, 0.9958], ["Ga", 0.848, 0.6706, 0.9986], ["Ga", 0.8315, 0.1629, 0.9954], ["N", 0.1633, 0.6675, 0.0139], ["N", 0.3348, 0.0046, 0.0131], ["N", 0.1661, 0.174, 0.0176], ["N", 0.3315, 0.5079, 0.0128], ["N", 0.5069, 0.84, 0.0115], ["N", 0.4902, 0.325, 0.0109], ["N", 0.6685, 0.661, 0.0104], ["N", 0.8403, 0.9986, 0.0099], ["N", 0.672, 0.1745, 0.0111], ["N", 0.8362, 0.5008, 0.0124], ["N", 0.0021, 0.839, 0.0143], ["N", 0.9925, 0.3282, 0.0135], ["Ga", 0.1658, 0.6651, 0.0533], ["Ga", 0.3361, 0.0026, 0.0529], ["Ga", 0.1668, 0.1653, 0.0553], ["Ga", 0.3361, 0.5034, 0.0532], ["Ga", 0.5026, 0.8356, 0.0514], ["Ga", 0.4991, 0.3316, 0.051], ["Ga", 0.6676, 0.6667, 0.0509], ["Ga", 0.8344, 0.0002, 0.0505], ["Ga", 0.6683, 0.1691, 0.0508], ["Ga", 0.8328, 0.4997, 0.0516], ["Ga", 0.998, 0.8336, 0.0534], ["Ga", 0.9953, 0.3318, 0.0531], ["N", 0.0, 0.5, 0.0655], ["N", 0.1667, 0.8333, 0.0655], ["N", 0.0, 0.0, 0.0655], ["N", 0.1667, 0.3333, 0.0655], ["N", 0.3333, 0.6667, 0.0655], ["N", 0.3333, 0.1667, 0.0655], ["N", 0.5, 0.5, 0.0655], ["N", 0.6667, 0.8333, 0.0655], ["N", 0.5, 0.0, 0.0655], ["N", 0.6667, 0.3333, 0.0655], ["N", 0.8333, 0.6667, 0.0655], ["N", 0.8333, 0.1667, 0.0655], ["Ga", 0.0, 0.5, 0.1051], ["Ga", 0.1667, 0.8333, 0.1051], ["Ga", 0.0, 0.0, 0.1051], ["Ga", 0.1667, 0.3333, 0.1051], ["Ga", 0.3333, 0.6667, 0.1051], ["Ga", 0.3333, 0.1667, 0.1051], ["Ga", 0.5, 0.5, 0.1051], ["Ga", 0.6667, 0.8333, 0.1051], ["Ga", 0.5, 0.0, 0.1051], ["Ga", 0.6667, 0.3333, 0.1051], ["Ga", 0.8333, 0.6667, 0.1051], ["Ga", 0.8333, 0.1667, 0.1051], ["N", 0.1667, 0.6667, 0.1181], ["N", 0.3333, 1.0, 0.1181], ["N", 0.1667, 0.1667, 0.1181], ["N", 0.3333, 0.5, 0.1181], ["N", 0.5, 0.8333, 0.1181], ["N", 0.5, 0.3333, 0.1181], ["N", 0.6667, 0.6667, 0.1181], ["N", 0.8333, 1.0, 0.1181], ["N", 0.6667, 0.1667, 0.1181], ["N", 0.8333, 0.5, 0.1181], ["N", 0.0, 0.8333, 0.1181], ["N", 1.0, 0.3333, 0.1181], ["Ga", 0.1667, 0.6667, 0.1577], ["Ga", 0.3333, 1.0, 0.1577], ["Ga", 0.1667, 0.1667, 0.1577], ["Ga", 0.3333, 0.5, 0.1577], ["Ga", 0.5, 0.8333, 0.1577], ["Ga", 0.5, 0.3333, 0.1577], ["Ga", 0.6667, 0.6667, 0.1577], ["Ga", 0.8333, 1.0, 0.1577], ["Ga", 0.6667, 0.1667, 0.1577], ["Ga", 0.8333, 0.5, 0.1577], ["Ga", 0.0, 0.8333, 0.1577], ["Ga", 1.0, 0.3333, 0.1577], ["N", 0.0, 0.5, 0.1707], ["N", 0.1667, 0.8333, 0.1707], ["N", 0.0, 0.0, 0.1707], ["N", 0.1667, 0.3333, 0.1707], ["N", 0.3333, 0.6667, 0.1707], ["N", 0.3333, 0.1667, 0.1707], ["N", 0.5, 0.5, 0.1707], ["N", 0.6667, 0.8333, 0.1707], ["N", 0.5, 0.0, 0.1707], ["N", 0.6667, 0.3333, 0.1707], ["N", 0.8333, 0.6667, 0.1707], ["N", 0.8333, 0.1667, 0.1707], ["Ga", 0.0, 0.5, 0.2103], ["Ga", 0.1667, 0.8333, 0.2103], ["Ga", 0.0, 0.0, 0.2103], ["Ga", 0.1667, 0.3333, 0.2103], ["Ga", 0.3333, 0.6667, 0.2103], ["Ga", 0.3333, 0.1667, 0.2103], ["Ga", 0.5, 0.5, 0.2103], ["Ga", 0.6667, 0.8333, 0.2103], ["Ga", 0.5, 0.0, 0.2103], ["Ga", 0.6667, 0.3333, 0.2103], ["Ga", 0.8333, 0.6667, 0.2103], ["Ga", 0.8333, 0.1667, 0.2103], ["N", 0.1667, 0.6667, 0.2232], ["N", 0.3333, 1.0, 0.2232], ["N", 0.1667, 0.1667, 0.2232], ["N", 0.3333, 0.5, 0.2232], ["N", 0.5, 0.8333, 0.2232], ["N", 0.5, 0.3333, 0.2232], ["N", 0.6667, 0.6667, 0.2232], ["N", 0.8333, 1.0, 0.2232], ["N", 0.6667, 0.1667, 0.2232], ["N", 0.8333, 0.5, 0.2232], ["N", 0.0, 0.8333, 0.2232], ["N", 1.0, 0.3333, 0.2232], ["H", 0.3333, 1.0, 0.2439], ["H", 0.1667, 0.1667, 0.2439], ["H", 0.3333, 0.5, 0.2439], ["H", 0.5, 0.8333, 0.2439], ["H", 0.6667, 0.6667, 0.2439], ["H", 0.6667, 0.1667, 0.2439], ["H", 0.8333, 0.5, 0.2439], ["H", 0.0, 0.8333, 0.2439], ["H", 1.0, 0.3333, 0.2439], ["O", 0.0874, 0.2282, 0.8467], ["Nd", 0.7521, 0.312, 0.8353], ["Nd", 0.5044, 0.3741, 0.8802], ["O", 0.967, 0.7801, 0.7283], ["N", 0.706, 0.3413, 0.7851], ["O", 0.0846, 0.2805, 0.9202], ["Nd", 0.8669, 0.4051, 0.6904], ["O", 0.1989, 0.5801, 0.8515], ["Nd", 0.362, 0.1073, 0.9359], ["O", 0.3386, 0.6711, 0.6079], ["O", 0.6494, 0.6625, 0.66], ["N", 0.5582, 0.9032, 0.8914], ["N", 0.6795, 0.4454, 0.7062], ["Nd", 0.5488, 0.767, 0.6335], ["O", 0.7004, 0.6439, 0.764], ["O", 0.9414, 0.2586, 0.6657], ["O", 0.1603, 0.8127, 0.6099], ["Nd", 0.9406, 0.8709, 0.6346], ["N", 0.3089, 0.5194, 0.7247], ["O", 0.2851, 0.8934, 0.919], ["O", 0.3046, 0.6896, 0.9635], ["O", 0.9349, 0.0224, 0.7059], ["O", 0.3011, 0.1781, 0.897], ["Nd", 0.1816, 0.8832, 0.7561], ["Nd", 0.2408, 0.4614, 0.9462], ["N", 0.0022, 0.0453, 0.6061], ["O", 0.6258, 0.7836, 0.8396], ["N", 0.3558, 0.9107, 0.7887], ["O", 0.4515, 0.4779, 0.9621], ["O", 0.175, 0.0229, 0.6536], ["Nd", 0.6678, 0.4872, 0.6426], ["O", 0.666, 0.8082, 0.9589], ["Nd", 0.9695, 0.0744, 0.8013], ["Nd", 0.677, 0.6016, 0.9434], ["Nd", 0.6052, 0.4818, 0.7989], ["O", 0.9794, 0.5142, 0.9098], ["O", 0.7774, 0.9584, 0.6421], ["Nd", 0.1289, 0.9868, 0.6989], ["O", 0.4972, 0.4629, 0.6078], ["Nd", 0.7566, 0.0186, 0.8649], ["Nd", 0.2334, 0.2547, 0.7555], ["O", 0.5307, 0.2469, 0.8485], ["O", 0.8951, 0.5456, 0.6531], ["O", 0.3781, 0.4196, 0.6676], ["Nd", 0.5507, 0.8746, 0.8006], ["Nd", 0.8049, 0.2304, 0.7586], ["Nd", 0.9136, 0.1887, 0.6227], ["Nd", 0.1214, 0.0554, 0.8654], ["O", 0.1839, 0.5811, 0.6737], ["Nd", 0.2538, 0.4131, 0.8194], ["O", 0.5633, 0.2205, 0.9095], ["O", 0.6196, 0.8108, 0.7126], ["O", 0.3706, 0.15, 0.6036], ["Nd", 0.4606, 0.0395, 0.8746], ["O", 0.0607, 0.6644, 0.7775], ["N", 0.16, 0.0726, 0.9682], ["N", 0.0732, 0.0211, 0.767], ["O", 0.9411, 0.4136, 0.6032], ["Nd", 0.0656, 0.3933, 0.8813], ["O", 0.2637, 0.9622, 0.8451], ["O", 0.8125, 0.6751, 0.6072], ["O", 0.7658, 0.0044, 0.7755], ["O", 0.9044, 0.7, 0.9624], ["O", 0.7391, 0.525, 0.8393], ["Nd", 0.8423, 0.563, 0.7482], ["O", 0.8379, 0.1534, 0.9584], ["Nd", 0.1861, 0.3812, 0.6898], ["O", 0.4959, 0.0283, 0.962], ["O", 0.9273, 0.9571, 0.895], ["Nd", 0.7884, 0.2996, 0.9257], ["Nd", 0.7464, 0.015, 0.6866], ["O", 0.5492, 0.9889, 0.6057], ["Nd", 0.5484, 0.5698, 0.7032], ["N", 0.6123, 0.0552, 0.8322], ["Nd", 0.7758, 0.7226, 0.8584], ["Nd", 0.8306, 0.8746, 0.7432], ["Nd", 0.9692, 0.0656, 0.9352], ["Nd", 0.3868, 0.0026, 0.6359], ["O", 0.6793, 0.389, 0.9601], ["N", 0.3037, 0.9289, 0.7132], ["O", 0.1568, 0.3376, 0.6079], ["Nd", 0.1682, 0.5324, 0.7603], ["O", 0.7096, 0.1775, 0.7119], ["O", 0.291, 0.2083, 0.7124], ["O", 0.4837, 0.8777, 0.6628], ["O", 0.9561, 0.4351, 0.7339], ["Nd", 0.102, 0.594, 0.6317], ["Nd", 0.1925, 0.7403, 0.8174], ["Nd", 0.3649, 0.7628, 0.7014], ["O", 0.5191, 0.2223, 0.6561], ["O", 0.034, 0.4815, 0.9635], ["Nd", 0.2932, 0.2637, 0.6312], ["O", 0.9421, 0.9165, 0.8365], ["N", 0.0711, 0.3117, 0.7803], ["Nd", 0.4239, 0.6759, 0.8689], ["N", 0.8282, 0.2501, 0.8781], ["O", 0.4285, 0.4835, 0.8524], ["O", 0.6587, 0.5946, 0.8993], ["Nd", 0.0915, 0.6843, 0.938], ["Nd", 0.4914, 0.8504, 0.9355], ["Nd", 0.4186, 0.121, 0.8091], ["O", 0.3208, 0.5904, 0.9109], ["O", 0.3221, 0.6355, 0.8001], ["N", 0.3687, 0.3073, 0.7945], ["Nd", 0.5022, 0.203, 0.7025]]}, "definitions": "The barrier for holes is the channel's valence edge less the insulator's, and that for electrons is the insulator's conduction edge less the channel's. By our own rule, the glass's valence edge passes over one filled level for every 20 anions, which in oxides usually puts it 0.2 to 0.7 eV under the highest, and with nitrogen can put it further. Its conduction edge passes over up to as many empty levels that are spread over fewer than ten atoms.", "notes_on_the_results": {"caveats": ["Half or more of this design's stacks partly crystallised, so its mean barriers aren't those of a wholly amorphous insulator."]}, "run_times": ["r²SCAN and HSE06 on the channel's crystal in our DFT code (4 atoms): 11 s on 16 vCPUs (Intel Xeon).", "melt, quench and vibrations of the glass with PET-MAD, 6 runs (97 atoms): 1,545 to 2,560 s each on 4 vCPUs (AMD EPYC).", "r²SCAN relaxation of the glass in our DFT code, 6 runs (97 atoms): 160 to 1,041 s each on 16 vCPUs (AMD EPYC, Intel Xeon).", "levels of the glass in our DFT code, once with HSE06 and twice with dielectric-dependent PBE0, 6 runs (97 atoms): 299 to 508 s each on 16 vCPUs (AMD EPYC).", "melt and quench of the insulator on the channel with PET-MAD, 10 runs (273 atoms): 1,044 to 17,045 s each on 16 vCPUs (AMD EPYC, Intel Xeon).", "r²SCAN relaxation of the stack in our DFT code, 10 runs (363 atoms): 685 to 1,256 s each on 16 vCPUs (AMD EPYC, Intel Xeon)."]}